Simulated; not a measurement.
{"defect": "a vacancy of Ga", "place": "1.5 Å into the GaN from interface 2, GaN(1-100) under SiO₂", "stack": "SiO₂ on GaN(1-100)", "series": ["the Ga vacancy in a stack of SiO₂ on GaN(1-100), by its depth at interface 2, GaN(1-100) under SiO₂"], "model": "The clean cell has 269 atoms and is 12.7 × 10.4 Å in the plane. It repeats 13 Å of GaN and 12 Å of amorphous SiO₂, with no vacuum. In the plane the GaN has r²SCAN's lattice constant (a = 3.184 Å). The film is one small, fully bonded network of about 2.2 g/cm³, which stands in for the glass. Each face has seven Ga–O and seven N–Si bonds to the film. The cell is one of 48 networks that were annealed by switching bonds under a model of springs, with four H atoms on chosen sorts of site. The learned potential PET-MAD relaxed the lowest, and r²SCAN chose among eight for a low energy, a clean gap, a small field in the channel and a usual density. The cell was aged until 47 anneals and pushes with PET-MAD proposed nothing that r²SCAN put 0.01 eV lower. r²SCAN then relaxed its atoms and its period. A real interface has many local structures, and this is only one.", "method": "Plane-wave PAW DFT in our DFT code, with waves that fade out about a cutoff of 510 eV and end at 561, the one k-point (¼, ¼, ¼) and 0.01 eV of Gaussian smearing. The meta-GGA r²SCAN and the screened hybrid HSE06 each relaxed all the atoms, at a fixed lattice. The learned potential PET-MAD, which knows no charge, relaxed 86 starts near this site and proposed 32 forms. Rough neutral single points, and then the relaxed states' orbitals, suggested which charges could be stable with the Fermi level between about -1.3 and 4.8 eV on HSE06's scale below. No charge past ±4 was tried, nor past ±2 in a cell that differs from the clean one only by an O atom or an added H. r²SCAN relaxed the likeliest forms, and some that were built by rule, with the charge +4, +3, +2, +1, 0, −1, −2 or −3. In each charge that it held, it also relaxed any new form among the lowest two that another learned potential found from those forms and 32 or more distortions. That search had two rounds, whose starts and forms are counted together, repeats included. The second had more and other distortions, and handed up to twice as many forms to r²SCAN. HSE06 relaxed the lowest of them and further starts, with the charge +4, +3, +2, +1, 0, −1, −2 or −3. Each charge's lowest state was then solved again, in every functional, with a free spin and a search for lower electronic states. A charge counts only if it stays at the defect. Its periodic images are removed by this study's own solution of Komsa and Pasquarello's model, with a Gaussian charge and a fitted dipole between layers of calculated permittivity, lined up at the far atoms. As a check, HSE06 relaxed each state again in a cell of twice the area, without that search. A layer's band edges are calculated apart, in the same functional on a k-mesh, and lined up by the potential at its inner atoms. They are the bulk material's, and lack a thin layer's confinement, though a monolayer's are those of the lone sheet. A crystal's have r²SCAN's shift from spin–orbit coupling, which nothing else has, and a glass's lie in the tails of its bands. No energy has vibrations or temperature.", "known_errors": "Against 10 measured levels of dangling bonds at Si and SiC under SiO₂, HSE06 was 0.58 eV off on average (28% of the gap). That failed our check, as it did no better between like cases than predicting no change. On Si its +1/0 levels were on average 0.31 eV too low (28%), and its 0/−1 levels 0.13 eV too high (12%). On SiC those of a C adatom over a second-layer C, which may not be the measured centre, were 2.01 eV too high (62%). On the hollow site, which was tried afterwards, its +1/0 level was 0.43 eV too low (13%), and its 0/−1 level 0.92 eV too high (28%). Against 46 measured levels of main-group defects in bulk crystals, placed in the middle of such stacks' channels, HSE06 gave a value for 43, and was 0.13 eV off on average (7% of the gap). That missed our marks, but beat predicting no change between like cases. Against 24 measured levels of transition metals placed likewise, HSE06 was 0.18 eV off on average (13% of the gap). That passed our check. Against 9 measured levels in insulators, which are less surely assigned, HSE06 gave a value for 7, and was 0.54 eV off on average (8% of the insulator's calculated gap), mostly too low. That missed our marks, but beat predicting no change between like cases. Against 36 measured valence offsets at insulators, HSE06 was 0.73 eV off on average (36% of their size), mostly too low. That missed our marks, but beat predicting no change between like cases. HSE06's isotropic hyperfine couplings were a median of 22% from 9 measured ones. That missed our marks, but beat predicting no change between like cases. A 4×4 k-mesh moved r²SCAN's formation energies of seven defects by up to 0.03 eV (about 1%) in a stack on Si that is 12 Å wide, and a Si vacancy's by 0.18 eV (about 5%) in one of 11 Å. The search for forms had one round unless the method says two, and it can miss a lower one, above all in a glass. After one round, a harder search put some charge over 0.1 eV lower in r²SCAN in 18 of 70 random defects, by 0.55 eV on average (19% of those formation energies) and up to 1.3. After two, a third round did so in 8 of 50 others, by 0.47 eV on average (23% of those formation energies) and up to 1.0. A state with fewer than two unpaired electrons had our DFT code's light search for lower electronic states, and its standard one lowered none of 180 such states. In 139 defects, VASP's r²SCAN levels on the same structures differed by 0.02 eV on average (0.8% of the first layer's HSE06 gap).", "notes": ["In HSE06's charge +4, +3, +2 and +1 a neighbouring N has moved into the vacant site and left its own, which makes another defect. So a level between such a charge and another joins two different defects.", "In charge +1 the atoms ended in different forms in HSE06 and r²SCAN, so part of their difference is one of structure.", "A cell of twice the area moves HSE06's energy of charge −3 by -0.25 eV, so the values aren't converged to better than that.", "At a level outside the gap of GaN, one of the two charges would in time give its carrier to those bands. It stays at the defect here, since this thin cell's gap is wider or its own atoms hold it."], "conventions": "Edges, levels and orbitals count from each functional's own valence edge of GaN, where that layer comes nearest to the defect. A formation energy has the Fermi level there, and exchanges atoms with α-Ga. A solid element has its r²SCAN structure, a dense k-mesh, and no spin unless it's Cr, Mn, Fe, Co or Ni. A hybrid's energy for a metal is a doubtful zero, as the program often warned there of an unstable state, and its search lowered Co and Ni by 0.1 to 0.3 eV an atom. Atoms keep their numbers in the clean stack. The near atoms' places count from the defect's centre, with z across the layers. Each is at its periodic image nearest that, so a bond may cross the cell's edge. An IAO charge is an atom's charge in our DFT code's intrinsic atomic orbitals. A distortion includes any shift of whole layers against each other, which so small a cell can exaggerate.", "the_site_in_the_clean_stack_in_HSE06": {"atoms": [{"atom": "Ga17", "bonds_angstrom": ["N 1.951", "N 1.981", "N 1.985", "N 2.005"], "bond_angles_degrees": [106.5, 106.9, 108.0, 109.3, 111.8, 114.2], "iao_charge": 0.88}], "distances_between_its_neighbours_angstrom": [3.15, 3.18, 3.2, 3.24, 3.28, 3.35]}, "band_edges_eV": {"HSE06": {"GaN": {"valence": 0.0, "conduction": 3.21}, "amorphous SiO₂": {"valence": -1.27, "conduction": 6.2}}, "HISS": {"GaN": {"valence": 0.0, "conduction": 4.06}, "amorphous SiO₂": {"valence": -1.5, "conduction": 7.05}}, "TASK": {"GaN": {"valence": 0.0, "conduction": 3.11}, "amorphous SiO₂": {"valence": -1.08, "conduction": 7.41}}, "r²SCAN": {"GaN": {"valence": 0.0, "conduction": 2.36}, "amorphous SiO₂": {"valence": -0.99, "conduction": 5.38}}, "G₀W₀ from HSE06, in the bulk crystal, on HSE06's scale, with no like correction to the defect's levels": {"known_error": "G₀W₀'s edges aren't shown to be better than the hybrids'. It has no vertex terms or vibrations, its gap of Si is 1.41 eV, or 26% over the 1.12 measured at room temperature, and a start from r²SCAN made seven crystals' gaps 6 to 15% narrower.", "GaN": {"valence": -0.8, "conduction": 3.11}}}, "lowest held charges as the Fermi level rises through the gap of GaN": {"HSE06": ["+3", "+1", "0", "−1", "−2", "−3"], "HISS": ["+3", "0", "−1", "−2", "−3"], "TASK": ["+3", "0", "−1", "−2", "−3"], "r²SCAN": ["+3", "0", "−1", "−2", "−3"]}, "charge_transition_levels": [{"charges": "+4/+3", "eV": {"HSE06": -0.43, "HISS": -0.08, "TASK": -0.91}, "against GaN": {"under the valence edge": ["HSE06", "HISS", "TASK"]}, "in_HSE06": {"both_charges_can_be_the_lowest": true, "mass_weighted_distortion_angstrom_root_u": 2.4, "from the edges of GaN, eV": {"over_valence": -0.43, "under_conduction": 3.64}, "from the edges of amorphous SiO₂, eV": {"over_valence": 0.84, "under_conduction": 6.63}, "at the fixed atoms of charge +4": {"vertical_level_eV": 0.47, "relaxation_energy_eV": 0.89}, "eV in a cell of twice the area": -0.42}}, {"charges": "+3/+2", "eV": {"HSE06": 0.81, "HISS": 1.21, "TASK": 0.41, "r²SCAN": 0.19}, "against GaN": {"in the gap": ["HSE06", "HISS", "TASK", "r²SCAN"]}, "in_HSE06": {"both_charges_can_be_the_lowest": false, "mass_weighted_distortion_angstrom_root_u": 4.3, "from the edges of GaN, eV": {"over_valence": 0.81, "under_conduction": 2.4}, "from the edges of amorphous SiO₂, eV": {"over_valence": 2.09, "under_conduction": 5.39}, "at the fixed atoms of charge +3": {"vertical_level_eV": 1.71, "relaxation_energy_eV": 0.89}, "at the fixed atoms of charge +2": {"vertical_level_eV": -0.07}, "eV in a cell of twice the area": 0.78}}, {"charges": "+3/+1", "eV": {"HSE06": 0.73, "HISS": 1.14, "TASK": 0.3, "r²SCAN": 0.13}, "against GaN": {"in the gap": ["HSE06", "HISS", "TASK", "r²SCAN"]}, "in_HSE06": {"both_charges_can_be_the_lowest": true, "mass_weighted_distortion_angstrom_root_u": 8.4, "from the edges of GaN, eV": {"over_valence": 0.73, "under_conduction": 2.48}, "from the edges of amorphous SiO₂, eV": {"over_valence": 2.01, "under_conduction": 5.47}, "eV in a cell of twice the area": 0.72}}, {"charges": "+3/0", "eV": {"HSE06": 0.79, "HISS": 0.94, "TASK": 0.29, "r²SCAN": 0.12}, "against GaN": {"in the gap": ["HSE06", "HISS", "TASK", "r²SCAN"]}}, {"charges": "+2/+1", "eV": {"HSE06": 0.65, "HISS": 1.07, "TASK": 0.18, "r²SCAN": 0.07}, "against GaN": {"in the gap": ["HSE06", "HISS", "TASK", "r²SCAN"]}, "in_HSE06": {"both_charges_can_be_the_lowest": false, "mass_weighted_distortion_angstrom_root_u": 4.2, "from the edges of GaN, eV": {"over_valence": 0.65, "under_conduction": 2.56}, "from the edges of amorphous SiO₂, eV": {"over_valence": 1.93, "under_conduction": 5.55}, "at the fixed atoms of charge +2": {"vertical_level_eV": 1.63, "relaxation_energy_eV": 0.98}, "at the fixed atoms of charge +1": {"vertical_level_eV": -0.14}, "eV in a cell of twice the area": 0.66}}, {"charges": "+1/0", "eV": {"HSE06": 0.9, "HISS": 0.55, "TASK": 0.26, "r²SCAN": 0.1}, "against GaN": {"in the gap": ["HSE06", "HISS", "TASK", "r²SCAN"]}, "in_HSE06": {"both_charges_can_be_the_lowest": true, "mass_weighted_distortion_angstrom_root_u": 11.8, "note": "The two charges differ in their bonds, so the distortion and any relaxation energy include that rebonding, which may have a barrier.", "from the edges of GaN, eV": {"over_valence": 0.9, "under_conduction": 2.31}, "from the edges of amorphous SiO₂, eV": {"over_valence": 2.17, "under_conduction": 5.31}, "at the fixed atoms of charge +1": {"vertical_level_eV": 3.36, "relaxation_energy_eV": 2.46}, "at the fixed atoms of charge 0": {"vertical_level_eV": -0.06, "relaxation_energy_eV": 0.95}, "eV in a cell of twice the area": 0.93}}, {"charges": "0/−1", "eV": {"HSE06": 1.31, "HISS": 1.79, "TASK": 0.75, "r²SCAN": 0.84}, "against GaN": {"in the gap": ["HSE06", "HISS", "TASK", "r²SCAN"]}, "in_HSE06": {"both_charges_can_be_the_lowest": true, "mass_weighted_distortion_angstrom_root_u": 2.1, "from the edges of GaN, eV": {"over_valence": 1.31}, "from the edges of amorphous SiO₂, eV": {"over_valence": 2.58, "under_conduction": 4.89}, "at the fixed atoms of charge 0": {"vertical_level_eV": 1.92, "relaxation_energy_eV": 0.61}, "at the fixed atoms of charge −1": {"vertical_level_eV": 0.73, "relaxation_energy_eV": 0.59}, "eV in a cell of twice the area": 1.32}}, {"charges": "−1/−2", "eV": {"HSE06": 1.75, "HISS": 2.2, "TASK": 1.23, "r²SCAN": 1.29}, "against GaN": {"in the gap": ["HSE06", "HISS", "TASK", "r²SCAN"]}, "in_HSE06": {"both_charges_can_be_the_lowest": true, "from the edges of GaN, eV": {"over_valence": 1.75, "under_conduction": 1.46}, "from the edges of amorphous SiO₂, eV": {"over_valence": 3.02, "under_conduction": 4.45}, "at the fixed atoms of charge −1": {"vertical_level_eV": 2.62}, "at the fixed atoms of charge −2": {"vertical_level_eV": 1.2, "relaxation_energy_eV": 0.55}, "eV in a cell of twice the area": 1.69}}, {"charges": "−2/−3", "eV": {"HSE06": 2.67, "HISS": 3.19, "TASK": 2.18, "r²SCAN": 2.14}, "against GaN": {"in the gap": ["HSE06", "HISS", "TASK", "r²SCAN"]}, "in_HSE06": {"both_charges_can_be_the_lowest": true, "from the edges of GaN, eV": {"over_valence": 2.67, "under_conduction": 0.54}, "from the edges of amorphous SiO₂, eV": {"over_valence": 3.94, "under_conduction": 3.53}, "at the fixed atoms of charge −2": {"vertical_level_eV": 3.49, "relaxation_energy_eV": 0.82}, "at the fixed atoms of charge −3": {"vertical_level_eV": 1.94, "relaxation_energy_eV": 0.73}, "eV in a cell of twice the area": 2.47}}], "U = E(q+1) + E(q−1) − 2E(q), in eV, by q": {"+3": {"HSE06": 1.24, "HISS": 1.29, "TASK": 1.32}, "+2": {"HSE06": -0.16, "HISS": -0.15, "TASK": -0.23, "r²SCAN": -0.12}, "+1": {"HSE06": 0.24, "HISS": -0.52, "TASK": 0.08, "r²SCAN": 0.03}, "0": {"HSE06": 0.42, "HISS": 1.25, "TASK": 0.49, "r²SCAN": 0.74}, "−1": {"HSE06": 0.43, "HISS": 0.4, "TASK": 0.48, "r²SCAN": 0.45}, "−2": {"HSE06": 0.92, "HISS": 1.0, "TASK": 0.96, "r²SCAN": 0.85}}, "charge_states": [{"charge": "+4", "formation_energy_eV": {"HSE06": 5.65, "HISS": 4.92}, "in_HSE06": {"net_spin_moment_mu_B": 1, "atoms": [{"atom": "N18", "bonds_angstrom": {"N39": 1.1}, "iao_charge": 0.0, "iao_charge_in_the_clean_stack": -0.88}, {"atom": "N39", "bonds_angstrom": {"N18": 1.1}, "iao_charge": 0.12, "iao_charge_in_the_clean_stack": -0.85}, {"atom": "N4", "bonds_angstrom": {"Si186": 1.736, "Ga21": 1.871, "Ga3": 1.892}, "bond_angles_degrees": [108.2, 115.5, 116.0], "iao_charge": -0.99, "iao_charge_in_the_clean_stack": -0.93}, {"atom": "N16", "bonds_angstrom": {"Si175": 1.788, "Ga15": 1.926, "Ga29": 1.938}, "bond_angles_degrees": [113.5, 115.2, 122.8], "iao_charge": -0.64, "iao_charge_in_the_clean_stack": -0.92}, {"atom": "Ga1", "bonds_angstrom": {"O223": 1.742, "N2": 1.894, "N23": 1.895}, "bond_angles_degrees": [111.8, 116.8, 131.3], "iao_charge": 1.07, "iao_charge_in_the_clean_stack": 0.98}, {"atom": "Ga13", "bonds_angstrom": {"O248": 1.772, "N30": 1.91, "N14": 1.918}, "bond_angles_degrees": [110.5, 118.1, 130.6], "iao_charge": 1.04, "iao_charge_in_the_clean_stack": 0.96}, {"atom": "Ga33", "bonds_angstrom": {"N50": 1.87, "N62": 1.873, "N35": 1.892}, "bond_angles_degrees": [117.6, 117.9, 118.6], "iao_charge": 0.89, "iao_charge_in_the_clean_stack": 0.85}, {"atom": "Ga37", "bonds_angstrom": {"N20": 1.866, "N52": 1.876, "N64": 1.882}, "bond_angles_degrees": [114.1, 121.6, 121.8], "iao_charge": 0.91, "iao_charge_in_the_clean_stack": 0.85}], "distances_across_the_defect_angstrom": {"N18–N39": 1.1, "N39–N4": 2.47, "N39–N16": 2.83, "N18–N4": 3.02, "N18–N16": 3.32, "N4–N16": 3.89}, "new_bonds_angstrom": {"N18–N39": 1.1}, "broken_bonds_angstrom": {"Ga1–N18": 2.81, "Ga13–N18": 2.85, "N18–Ga33": 2.5, "Ga37–N39": 3.71, "N39–Ga49": 3.27, "N39–Ga61": 3.4}, "largest_move_of_a_host_atom_angstrom": {"within 5 Å": 1.79, "beyond": 0.38}, "hirshfeld_spins": {"N16": 0.73}, "hyperfine_couplings_MHz": [{"atom": "Ga15", "isotope": "Ga-69", "isotropic": -118.7, "principal_values": [-124.3, -120.6, -111.2]}, {"atom": "N16", "isotope": "N-14", "isotropic": 31.5, "principal_values": [-8.0, -7.3, 109.7]}, {"atom": "Si175", "isotope": "Si-29", "isotropic": 27.8, "principal_values": [27.2, 27.7, 28.4]}, {"atom": "O248", "isotope": "O-17", "isotropic": -2.9, "principal_values": [-15.2, 3.1, 3.3]}], "localised_orbitals": [{"eV": -1.36, "spin": "up", "filling": 1.0, "share_on_the_near_atoms": 0.36, "largest_shares": {"N4": 0.27}}, {"eV": 0.22, "spin": "down", "filling": 0.0, "share_on_the_near_atoms": 0.84, "largest_shares": {"N16": 0.64}}, {"eV": 1.01, "spin": "up", "filling": 0.0, "share_on_the_near_atoms": 0.49, "largest_shares": {"N39": 0.2, "N18": 0.14, "Ga61": 0.12, "Ga49": 0.12}}, {"eV": 1.04, "spin": "down", "filling": 0.0, "share_on_the_near_atoms": 0.48, "largest_shares": {"N39": 0.19, "Ga61": 0.12, "N18": 0.12, "Ga49": 0.12}}], "included_correction_for_periodic_images_eV": 1.38, "near_atoms_angstrom": {"N39": [0.12, 0.35, 0.4], "N18": [0.05, 1.43, 0.21], "N4": [1.88, -0.62, -1.04], "N16": [-2.0, -0.86, -1.03], "O248": [-1.51, 1.29, -2.43], "Ga3": [1.65, -2.49, -0.98], "Ga21": [3.21, 0.07, 0.09], "Ga29": [-3.21, 0.03, 0.2], "N20": [0.03, -3.28, 0.03], "Ga15": [-1.59, -2.74, -0.91], "Si186": [2.11, 0.07, -2.62], "Si175": [-2.07, -0.21, -2.69], "O223": [1.66, 1.65, -2.54], "Ga13": [-2.1, 2.53, -1.3], "Ga37": [0.02, -3.05, 1.88], "Ga33": [0.0, 2.76, 2.32], "Ga1": [2.07, 2.73, -1.24], "Ga61": [-1.9, 0.14, 3.13], "N30": [-3.09, 1.95, 0.23], "Ga49": [1.93, 0.18, 3.11], "N23": [3.21, 2.05, 0.12], "N50": [1.62, 2.03, 2.91], "N62": [-1.58, 1.99, 2.95], "N64": [-1.57, -3.2, 2.88], "N52": [1.58, -3.18, 2.91], "N14": [-1.69, 4.4, -1.17], "N2": [1.64, 4.56, -0.95], "N35": [-0.02, 4.59, 1.83]}}, "change of HSE06's formation energy in a cell of twice the area, eV": -0.02}, {"charge": "+3", "formation_energy_eV": {"HSE06": 5.22, "HISS": 4.84, "r²SCAN": 6.89}, "in_HSE06": {"net_spin_moment_mu_B": 0, "atoms": [{"atom": "N18", "bonds_angstrom": {"N39": 1.105}, "iao_charge": -0.04, "iao_charge_in_the_clean_stack": -0.88}, {"atom": "N39", "bonds_angstrom": {"N18": 1.105}, "iao_charge": 0.14, "iao_charge_in_the_clean_stack": -0.85}, {"atom": "N4", "bonds_angstrom": {"Si186": 1.732, "Ga21": 1.863, "Ga3": 1.891}, "bond_angles_degrees": [108.2, 115.7, 116.2], "iao_charge": -1.0, "iao_charge_in_the_clean_stack": -0.93}, {"atom": "N16", "bonds_angstrom": {"Si175": 1.714, "Ga15": 1.856, "Ga29": 1.866}, "bond_angles_degrees": [109.6, 111.8, 118.6], "iao_charge": -1.0, "iao_charge_in_the_clean_stack": -0.92}, {"atom": "Ga1", "bonds_angstrom": {"O223": 1.741, "N23": 1.895, "N2": 1.895}, "bond_angles_degrees": [112.0, 116.6, 131.1], "iao_charge": 1.07, "iao_charge_in_the_clean_stack": 0.98}, {"atom": "Ga13", "bonds_angstrom": {"O248": 1.754, "N30": 1.91, "N14": 1.92}, "bond_angles_degrees": [111.3, 119.1, 129.6], "iao_charge": 1.03, "iao_charge_in_the_clean_stack": 0.96}, {"atom": "Ga33", "bonds_angstrom": {"N50": 1.877, "N62": 1.878, "N35": 1.892}, "bond_angles_degrees": [116.6, 117.2, 118.2], "iao_charge": 0.88, "iao_charge_in_the_clean_stack": 0.85}, {"atom": "Ga37", "bonds_angstrom": {"N20": 1.854, "N52": 1.884, "N64": 1.886}, "bond_angles_degrees": [113.2, 121.9, 122.0], "iao_charge": 0.91, "iao_charge_in_the_clean_stack": 0.85}], "distances_across_the_defect_angstrom": {"N18–N39": 1.11, "N39–N4": 2.51, "N39–N16": 2.63, "N18–N4": 3.06, "N18–N16": 3.18, "N4–N16": 3.73}, "new_bonds_angstrom": {"N18–N39": 1.11}, "broken_bonds_angstrom": {"Ga1–N18": 2.75, "Ga13–N18": 2.73, "N18–Ga33": 2.44, "Ga37–N39": 3.77, "N39–Ga49": 3.29, "N39–Ga61": 3.39}, "largest_move_of_a_host_atom_angstrom": {"within 5 Å": 1.84, "beyond": 0.26}, "localised_orbitals": [{"eV": -0.93, "spin": "both", "filling": 1.0, "share_on_the_near_atoms": 0.72, "largest_shares": {"N4": 0.32, "N16": 0.22}}, {"eV": -0.74, "spin": "both", "filling": 1.0, "share_on_the_near_atoms": 0.74, "largest_shares": {"N16": 0.32, "N4": 0.24}}, {"eV": 1.4, "spin": "both", "filling": 0.0, "share_on_the_near_atoms": 0.43, "largest_shares": {"N39": 0.17, "Ga61": 0.14, "Ga49": 0.13, "N18": 0.1}}, {"eV": 2.39, "spin": "both", "filling": 0.0, "share_on_the_near_atoms": 0.53, "largest_shares": {"N39": 0.19, "N18": 0.13, "Ga33": 0.11, "Ga61": 0.05}}, {"eV": 2.57, "spin": "both", "filling": 0.0, "share_on_the_near_atoms": 0.81, "largest_shares": {"N39": 0.34, "N18": 0.29}}], "included_correction_for_periodic_images_eV": 0.61, "near_atoms_angstrom": {"N39": [0.08, 0.41, 0.38], "N18": [0.04, 1.5, 0.18], "N16": [-1.84, -0.8, -0.95], "N4": [1.88, -0.61, -1.04], "Ga3": [1.62, -2.48, -0.97], "Ga29": [-3.14, -0.04, 0.15], "Ga21": [3.21, 0.06, 0.09], "Ga15": [-1.61, -2.64, -0.9], "O248": [-1.57, 1.35, -2.48], "Si175": [-2.02, -0.22, -2.55], "N20": [0.03, -3.28, 0.03], "Si186": [2.12, 0.07, -2.62], "O223": [1.7, 1.65, -2.55], "Ga13": [-2.05, 2.52, -1.26], "Ga33": [0.0, 2.74, 2.28], "Ga37": [0.01, -3.05, 1.87], "Ga1": [2.06, 2.72, -1.22], "Ga61": [-1.9, 0.12, 3.11], "Ga49": [1.93, 0.17, 3.1], "N30": [-3.1, 1.93, 0.22], "N23": [3.21, 2.05, 0.13], "N62": [-1.58, 1.98, 2.95], "N50": [1.61, 2.02, 2.91], "N52": [1.58, -3.19, 2.91], "N64": [-1.57, -3.21, 2.89], "N14": [-1.68, 4.4, -1.15], "N2": [1.64, 4.55, -0.95], "N35": [-0.02, 4.58, 1.83]}}, "change of HSE06's formation energy in a cell of twice the area, eV": -0.01, "higher_forms_without_the_electronic_search": {"HSE06": [{"eV_higher": 0.03, "net_spin_moment_mu_B": 0, "new_bonds_angstrom": {"N18–N39": 1.11}, "broken_bonds_angstrom": {"Ga1–N18": 4.6, "Ga13–N18": 4.48, "N18–Ga33": 3.31, "Ga37–N39": 3.47, "N39–Ga49": 3.22, "N39–Ga61": 3.2}}], "r²SCAN": [{"eV_higher": 0.03, "net_spin_moment_mu_B": 0, "new_bonds_angstrom": {"N18–N39": 1.13}, "broken_bonds_angstrom": {"Ga1–N18": 4.69, "Ga13–N18": 4.57, "N18–Ga33": 3.37, "Ga37–N39": 3.31, "N39–Ga49": 3.15, "N39–Ga61": 3.13}}, {"eV_higher": 0.11, "net_spin_moment_mu_B": 0, "new_bonds_angstrom": {"N4–N39": 1.43, "N18–N39": 1.27}, "broken_bonds_angstrom": {"Ga13–N18": 2.93, "Ga37–N39": 3.83, "N39–Ga49": 3.2, "N39–Ga61": 3.9}}]}}, {"charge": "+2", "formation_energy_eV": {"HSE06": 6.03, "HISS": 6.06, "r²SCAN": 7.08}, "in_HSE06": {"net_spin_moment_mu_B": 1, "atoms": [{"atom": "N18", "bonds_angstrom": {"N39": 1.111}, "iao_charge": -0.08, "iao_charge_in_the_clean_stack": -0.88}, {"atom": "N39", "bonds_angstrom": {"N18": 1.111}, "iao_charge": 0.15, "iao_charge_in_the_clean_stack": -0.85}, {"atom": "N4", "bonds_angstrom": {"Si186": 1.725, "Ga21": 1.864, "Ga3": 1.891}, "bond_angles_degrees": [108.9, 115.0, 117.2], "iao_charge": -0.99, "iao_charge_in_the_clean_stack": -0.93}, {"atom": "N16", "bonds_angstrom": {"Si175": 1.708, "Ga15": 1.856, "Ga29": 1.867}, "bond_angles_degrees": [110.2, 113.1, 117.8], "iao_charge": -1.0, "iao_charge_in_the_clean_stack": -0.92}, {"atom": "Ga1", "bonds_angstrom": {"O223": 1.746, "N23": 1.891, "N2": 1.897}, "bond_angles_degrees": [112.5, 116.2, 130.5], "iao_charge": 1.06, "iao_charge_in_the_clean_stack": 0.98}, {"atom": "Ga13", "bonds_angstrom": {"O248": 1.758, "N30": 1.905, "N14": 1.921}, "bond_angles_degrees": [112.2, 118.2, 129.4], "iao_charge": 1.02, "iao_charge_in_the_clean_stack": 0.96}, {"atom": "Ga33", "bonds_angstrom": {"N50": 1.876, "N62": 1.877, "N35": 1.891}, "bond_angles_degrees": [115.0, 117.8, 118.7], "iao_charge": 0.87, "iao_charge_in_the_clean_stack": 0.85}, {"atom": "Ga37", "bonds_angstrom": {"N20": 1.879, "N52": 1.898, "N64": 1.9}, "bond_angles_degrees": [112.2, 118.5, 118.7], "iao_charge": 0.84, "iao_charge_in_the_clean_stack": 0.85}], "distances_across_the_defect_angstrom": {"N18–N39": 1.11, "N39–N4": 2.49, "N39–N16": 2.62, "N18–N4": 3.09, "N18–N16": 3.23, "N4–N16": 3.75}, "new_bonds_angstrom": {"N18–N39": 1.11}, "broken_bonds_angstrom": {"Ga1–N18": 2.64, "Ga13–N18": 2.65, "N18–Ga33": 2.41, "Ga37–N39": 3.72, "N39–Ga49": 3.18, "N39–Ga61": 3.26}, "largest_move_of_a_host_atom_angstrom": {"within 5 Å": 1.96, "beyond": 0.21}, "hirshfeld_spins": {"Ga61": 0.21, "Ga49": 0.2, "Ga37": 0.11, "N39": 0.05}, "hyperfine_couplings_MHz": [{"atom": "Ga61", "isotope": "Ga-69", "isotropic": 327.5, "principal_values": [280.2, 280.7, 421.6]}, {"atom": "Ga49", "isotope": "Ga-69", "isotropic": 296.4, "principal_values": [251.6, 252.0, 385.6]}, {"atom": "Ga37", "isotope": "Ga-69", "isotropic": 18.3, "principal_values": [-0.7, 0.1, 55.4]}, {"atom": "N39", "isotope": "N-14", "isotropic": 26.6, "principal_values": [24.4, 25.7, 29.9]}], "localised_orbitals": [{"eV": -0.61, "spin": "down", "filling": 1.0, "share_on_the_near_atoms": 0.76, "largest_shares": {"N4": 0.33, "N16": 0.25}}, {"eV": -0.48, "spin": "up", "filling": 1.0, "share_on_the_near_atoms": 0.73, "largest_shares": {"N16": 0.36, "N4": 0.19}}, {"eV": -0.45, "spin": "down", "filling": 1.0, "share_on_the_near_atoms": 0.73, "largest_shares": {"N16": 0.31, "N4": 0.25, "N12": 0.05}}, {"eV": -0.03, "spin": "up", "filling": 1.0, "share_on_the_near_atoms": 0.57, "largest_shares": {"Ga61": 0.17, "Ga49": 0.16, "Ga37": 0.09, "N39": 0.06}}, {"eV": 1.35, "spin": "down", "filling": 0.0, "share_on_the_near_atoms": 0.62, "largest_shares": {"Ga61": 0.18, "Ga49": 0.17, "Ga37": 0.1, "N39": 0.09}}, {"eV": 2.54, "spin": "up", "filling": 0.0, "share_on_the_near_atoms": 0.67, "largest_shares": {"N39": 0.32, "N18": 0.22, "Ga33": 0.12}}, {"eV": 2.7, "spin": "down", "filling": 0.0, "share_on_the_near_atoms": 0.61, "largest_shares": {"N39": 0.28, "N18": 0.19, "Ga33": 0.12}}], "included_correction_for_periodic_images_eV": 0.29, "near_atoms_angstrom": {"N39": [0.07, 0.48, 0.27], "N18": [0.05, 1.58, 0.13], "N16": [-1.85, -0.79, -0.95], "N4": [1.89, -0.6, -1.04], "Ga3": [1.61, -2.47, -0.95], "Ga29": [-3.14, -0.05, 0.17], "Ga21": [3.2, 0.05, 0.11], "Ga15": [-1.61, -2.63, -0.88], "N20": [0.03, -3.25, 0.07], "O248": [-1.61, 1.38, -2.49], "Si175": [-2.05, -0.21, -2.55], "Si186": [2.12, 0.08, -2.6], "Ga61": [-1.66, 0.02, 3.0], "Ga49": [1.68, 0.06, 2.99], "Ga37": [0.01, -2.86, 1.91], "Ga13": [-2.03, 2.53, -1.23], "O223": [1.71, 1.67, -2.54], "Ga33": [0.0, 2.73, 2.26], "Ga1": [2.04, 2.72, -1.18], "N30": [-3.1, 1.93, 0.22], "N23": [3.21, 2.04, 0.14], "N62": [-1.57, 1.95, 2.94], "N50": [1.6, 1.99, 2.9], "N52": [1.58, -3.19, 2.92], "N64": [-1.57, -3.22, 2.9], "N14": [-1.66, 4.41, -1.13], "N2": [1.63, 4.55, -0.92], "N35": [-0.02, 4.57, 1.84]}}, "change of HSE06's formation energy in a cell of twice the area, eV": -0.04, "higher_forms_without_the_electronic_search": {"HSE06": [{"eV_higher": 0.11, "net_spin_moment_mu_B": 1, "new_bonds_angstrom": {"N18–N39": 1.17}, "broken_bonds_angstrom": {"Ga1–N18": 3.92, "Ga13–N18": 3.72, "N18–Ga33": 2.77, "N39–Ga61": 2.53}}], "r²SCAN": [{"eV_higher": 0.2, "net_spin_moment_mu_B": 1, "new_bonds_angstrom": {"N18–N39": 1.2}, "broken_bonds_angstrom": {"Ga1–N18": 3.83, "Ga13–N18": 3.72, "N18–Ga33": 2.87, "N39–Ga61": 2.39}}]}}, {"charge": "+1", "formation_energy_eV": {"HSE06": 6.69, "HISS": 7.12, "r²SCAN": 7.15}, "in_HSE06": {"net_spin_moment_mu_B": 0, "atoms": [{"atom": "N18", "bonds_angstrom": {"N39": 1.112}, "iao_charge": -0.09, "iao_charge_in_the_clean_stack": -0.88}, {"atom": "N39", "bonds_angstrom": {"N18": 1.112}, "iao_charge": 0.16, "iao_charge_in_the_clean_stack": -0.85}, {"atom": "N4", "bonds_angstrom": {"Si186": 1.722, "Ga21": 1.867, "Ga3": 1.895}, "bond_angles_degrees": [109.5, 114.1, 118.2], "iao_charge": -0.99, "iao_charge_in_the_clean_stack": -0.93}, {"atom": "N16", "bonds_angstrom": {"Si175": 1.702, "Ga15": 1.859, "Ga29": 1.868}, "bond_angles_degrees": [110.7, 114.5, 116.9], "iao_charge": -1.0, "iao_charge_in_the_clean_stack": -0.92}, {"atom": "Ga1", "bonds_angstrom": {"O223": 1.753, "N23": 1.89, "N2": 1.9}, "bond_angles_degrees": [112.9, 115.4, 130.2], "iao_charge": 1.04, "iao_charge_in_the_clean_stack": 0.98}, {"atom": "Ga13", "bonds_angstrom": {"O248": 1.764, "N30": 1.901, "N14": 1.922}, "bond_angles_degrees": [113.1, 117.1, 129.3], "iao_charge": 1.01, "iao_charge_in_the_clean_stack": 0.96}, {"atom": "Ga33", "bonds_angstrom": {"N50": 1.871, "N62": 1.871, "N35": 1.886}, "bond_angles_degrees": [113.5, 119.3, 120.1], "iao_charge": 0.86, "iao_charge_in_the_clean_stack": 0.85}, {"atom": "Ga37", "bonds_angstrom": {"N20": 1.936, "N52": 1.938, "N64": 1.941}, "bond_angles_degrees": [108.1, 111.8, 112.0], "iao_charge": 0.73, "iao_charge_in_the_clean_stack": 0.85}], "distances_across_the_defect_angstrom": {"N18–N39": 1.11, "N39–N4": 2.46, "N39–N16": 2.6, "N18–N4": 3.08, "N18–N16": 3.25, "N4–N16": 3.76}, "new_bonds_angstrom": {"N18–N39": 1.11}, "broken_bonds_angstrom": {"Ga1–N18": 2.51, "Ga13–N18": 2.55, "N18–Ga33": 2.5, "Ga37–N39": 3.63, "N39–Ga49": 3.15, "N39–Ga61": 3.22}, "largest_move_of_a_host_atom_angstrom": {"within 5 Å": 2.11, "beyond": 0.21}, "localised_orbitals": [{"eV": -0.35, "spin": "both", "filling": 1.0, "share_on_the_near_atoms": 0.56, "largest_shares": {"N4": 0.24, "N16": 0.13, "H161": 0.06}}, {"eV": -0.19, "spin": "both", "filling": 1.0, "share_on_the_near_atoms": 0.69, "largest_shares": {"N16": 0.34, "N4": 0.14, "N12": 0.05}}, {"eV": -0.04, "spin": "both", "filling": 1.0, "share_on_the_near_atoms": 0.55, "largest_shares": {"N4": 0.11, "Ga61": 0.11, "Ga49": 0.1, "Ga37": 0.08}}, {"eV": 2.98, "spin": "both", "filling": 0.0, "share_on_the_near_atoms": 0.7, "largest_shares": {"N39": 0.33, "N18": 0.24, "Ga33": 0.11}}, {"eV": 3.13, "spin": "both", "filling": 0.0, "share_on_the_near_atoms": 0.77, "largest_shares": {"N39": 0.33, "N18": 0.24, "Ga1": 0.06}}], "included_correction_for_periodic_images_eV": 0.09, "near_atoms_angstrom": {"N39": [0.07, 0.56, 0.15], "N18": [0.06, 1.66, 0.01], "N4": [1.89, -0.59, -1.03], "N16": [-1.86, -0.78, -0.96], "Ga3": [1.59, -2.46, -0.92], "Ga29": [-3.14, -0.05, 0.19], "Ga15": [-1.6, -2.62, -0.85], "Ga21": [3.19, 0.05, 0.14], "N20": [0.03, -3.19, 0.12], "Ga37": [0.01, -2.6, 1.96], "Ga49": [1.48, -0.05, 2.91], "Ga61": [-1.46, -0.09, 2.92], "Si175": [-2.07, -0.19, -2.54], "O248": [-1.64, 1.4, -2.49], "Si186": [2.13, 0.1, -2.59], "Ga13": [-2.01, 2.55, -1.2], "O223": [1.73, 1.68, -2.53], "Ga33": [0.0, 2.73, 2.27], "Ga1": [2.01, 2.72, -1.15], "N30": [-3.1, 1.93, 0.23], "N23": [3.21, 2.04, 0.15], "N50": [1.58, 1.94, 2.89], "N62": [-1.55, 1.91, 2.93], "N52": [1.57, -3.2, 2.93], "N64": [-1.57, -3.22, 2.91], "N14": [-1.65, 4.43, -1.11], "N35": [-0.02, 4.57, 1.84], "N2": [1.62, 4.57, -0.9]}}, "change of HSE06's formation energy in a cell of twice the area, eV": -0.04, "higher_forms_without_the_electronic_search": {"HSE06": [{"eV_higher": 0.21, "net_spin_moment_mu_B": 0}, {"eV_higher": 0.24, "net_spin_moment_mu_B": 4}], "r²SCAN": [{"eV_higher": 0.03, "net_spin_moment_mu_B": 4}, {"eV_higher": 0.55, "net_spin_moment_mu_B": 0, "new_bonds_angstrom": {"Ga1–Ga33": 2.77, "N18–N39": 1.15}, "broken_bonds_angstrom": {"Ga1–N18": 3.21, "Ga13–N18": 3.5, "N18–Ga33": 2.89, "Ga37–N39": 2.36, "N39–Ga49": 2.42, "N39–Ga61": 2.39}}, {"eV_higher": 0.84, "net_spin_moment_mu_B": 0, "new_bonds_angstrom": {"N4–N18": 1.27, "N4–N39": 1.43, "Ga21–Si186": 2.64}, "broken_bonds_angstrom": {"Ga3–N4": 3.51, "N4–Ga21": 2.89, "N4–Si186": 3.66, "Ga13–N18": 2.97}}, {"eV_higher": 1.13, "net_spin_moment_mu_B": 2, "new_bonds_angstrom": {"N18–N39": 1.22}, "broken_bonds_angstrom": {"Ga37–N39": 3.65, "N39–Ga49": 3.05, "N39–Ga61": 3.18}}, {"eV_higher": 1.37, "net_spin_moment_mu_B": 0}]}}, {"charge": "0", "formation_energy_eV": {"HSE06": 7.58, "HISS": 7.67, "r²SCAN": 7.25}, "in_HSE06": {"net_spin_moment_mu_B": 3, "atoms": [{"atom": "N18", "bonds_angstrom": {"Ga33": 1.932, "Ga13": 1.942, "Ga1": 1.947}, "bond_angles_degrees": [116.8, 117.0, 118.7], "iao_charge": -0.6, "iao_charge_in_the_clean_stack": -0.88}, {"atom": "N39", "bonds_angstrom": {"Ga61": 1.927, "Ga49": 1.931, "Ga37": 1.948}, "bond_angles_degrees": [115.1, 115.8, 116.2], "iao_charge": -0.58, "iao_charge_in_the_clean_stack": -0.85}, {"atom": "N4", "bonds_angstrom": {"Si186": 1.738, "Ga21": 1.875, "Ga3": 1.899}, "bond_angles_degrees": [107.3, 113.2, 117.2], "iao_charge": -0.99, "iao_charge_in_the_clean_stack": -0.93}, {"atom": "N16", "bonds_angstrom": {"Si175": 1.776, "Ga15": 1.926, "Ga29": 1.935}, "bond_angles_degrees": [111.2, 118.7, 121.5], "iao_charge": -0.65, "iao_charge_in_the_clean_stack": -0.92}], "distances_across_the_defect_angstrom": {"N18–N4": 3.51, "N18–N39": 3.64, "N39–N4": 3.67, "N39–N16": 3.8, "N4–N16": 3.84, "N18–N16": 3.85}, "largest_move_of_a_host_atom_angstrom": {"within 5 Å": 0.4, "beyond": 0.08}, "hirshfeld_spins": {"N18": 0.76, "N39": 0.76, "N16": 0.72}, "hyperfine_couplings_MHz": [{"atom": "N18", "isotope": "N-14", "isotropic": 11.5, "principal_values": [-1.7, -1.6, 37.8]}, {"atom": "N39", "isotope": "N-14", "isotropic": 11.5, "principal_values": [-1.5, -1.4, 37.5]}, {"atom": "N16", "isotope": "N-14", "isotropic": 10.9, "principal_values": [-2.1, -1.9, 36.6]}, {"atom": "Si175", "isotope": "Si-29", "isotropic": 9.7, "principal_values": [9.4, 9.7, 9.9]}], "localised_orbitals": [{"eV": 0.08, "spin": "up", "filling": 1.0, "share_on_the_near_atoms": 0.67, "largest_shares": {"N4": 0.57}}, {"eV": 0.31, "spin": "down", "filling": 1.0, "share_on_the_near_atoms": 0.73, "largest_shares": {"N4": 0.56}}, {"eV": 1.65, "spin": "down", "filling": 0.0, "share_on_the_near_atoms": 0.82, "largest_shares": {"N16": 0.31, "N39": 0.23, "N18": 0.09, "N4": 0.07}}, {"eV": 1.96, "spin": "down", "filling": 0.0, "share_on_the_near_atoms": 0.82, "largest_shares": {"N16": 0.38, "N39": 0.27, "N18": 0.08}}, {"eV": 2.26, "spin": "down", "filling": 0.0, "share_on_the_near_atoms": 0.82, "largest_shares": {"N18": 0.54, "N39": 0.2}}], "included_correction_for_periodic_images_eV": 0.0, "near_atoms_angstrom": {"N4": [1.82, -0.59, -0.97], "N18": [0.01, 2.23, 0.08], "N39": [0.01, -0.73, 2.21], "N16": [-2.01, -0.86, -1.0], "Ga3": [1.6, -2.47, -0.9], "Ga13": [-1.64, 2.46, -0.92], "Ga1": [1.68, 2.55, -0.87], "Ga21": [3.17, 0.04, 0.16], "O248": [-1.67, 1.37, -2.39], "N20": [0.03, -3.23, 0.09], "Ga29": [-3.22, -0.01, 0.24], "Ga33": [0.0, 2.6, 1.98], "Ga15": [-1.58, -2.74, -0.85], "Si186": [2.08, 0.13, -2.53], "Ga37": [0.01, -2.66, 1.93], "Ga49": [1.64, 0.03, 2.91], "Ga61": [-1.62, 0.01, 2.93], "Si175": [-2.13, -0.14, -2.62]}}, "change of HSE06's formation energy in a cell of twice the area, eV": 0.0, "higher_forms_without_the_electronic_search": {"HSE06": [{"eV_higher": 0.01, "net_spin_moment_mu_B": 1}], "r²SCAN": [{"eV_higher": 0.07, "net_spin_moment_mu_B": 1}, {"eV_higher": 1.35, "net_spin_moment_mu_B": 1, "new_bonds_angstrom": {"N18–N39": 1.23}, "broken_bonds_angstrom": {"Ga37–N39": 3.65, "N39–Ga49": 2.93, "N39–Ga61": 3.19}}]}}, {"charge": "−1", "formation_energy_eV": {"HSE06": 8.9, "HISS": 9.46, "r²SCAN": 8.08}, "in_HSE06": {"net_spin_moment_mu_B": 2, "atoms": [{"atom": "N18", "bonds_angstrom": {"Ga33": 1.93, "Ga13": 1.934, "Ga1": 1.942}, "bond_angles_degrees": [117.4, 117.6, 118.4], "iao_charge": -0.6, "iao_charge_in_the_clean_stack": -0.88}, {"atom": "N39", "bonds_angstrom": {"Ga61": 1.856, "Ga49": 1.865, "Ga37": 1.879}, "bond_angles_degrees": [111.8, 111.9, 112.3], "iao_charge": -0.91, "iao_charge_in_the_clean_stack": -0.85}, {"atom": "N4", "bonds_angstrom": {"Si186": 1.717, "Ga21": 1.865, "Ga3": 1.887}, "bond_angles_degrees": [108.6, 113.4, 119.6], "iao_charge": -1.02, "iao_charge_in_the_clean_stack": -0.93}, {"atom": "N16", "bonds_angstrom": {"Si175": 1.77, "Ga15": 1.927, "Ga29": 1.934}, "bond_angles_degrees": [111.7, 119.6, 120.9], "iao_charge": -0.65, "iao_charge_in_the_clean_stack": -0.92}], "distances_across_the_defect_angstrom": {"N18–N39": 3.51, "N18–N4": 3.56, "N39–N4": 3.61, "N39–N16": 3.66, "N18–N16": 3.85, "N4–N16": 3.88}, "largest_move_of_a_host_atom_angstrom": {"within 5 Å": 0.4, "beyond": 0.1}, "hirshfeld_spins": {"N18": 0.77, "N16": 0.72}, "hyperfine_couplings_MHz": [{"atom": "N18", "isotope": "N-14", "isotropic": 17.8, "principal_values": [-2.1, -2.1, 57.7]}, {"atom": "N16", "isotope": "N-14", "isotropic": 16.6, "principal_values": [-3.0, -2.6, 55.5]}, {"atom": "Si175", "isotope": "Si-29", "isotropic": 14.9, "principal_values": [14.6, 14.9, 15.2]}, {"atom": "N35", "isotope": "N-14", "isotropic": 4.0, "principal_values": [2.7, 2.8, 6.4]}], "localised_orbitals": [{"eV": 0.6, "spin": "up", "filling": 1.0, "share_on_the_near_atoms": 0.69, "largest_shares": {"N4": 0.32, "N39": 0.27}}, {"eV": 0.6, "spin": "down", "filling": 1.0, "share_on_the_near_atoms": 0.71, "largest_shares": {"N4": 0.33, "N39": 0.23}}, {"eV": 0.85, "spin": "up", "filling": 1.0, "share_on_the_near_atoms": 0.76, "largest_shares": {"N39": 0.35, "N4": 0.3}}, {"eV": 1.0, "spin": "down", "filling": 1.0, "share_on_the_near_atoms": 0.77, "largest_shares": {"N39": 0.38, "N4": 0.28}}, {"eV": 2.22, "spin": "down", "filling": 0.0, "share_on_the_near_atoms": 0.81, "largest_shares": {"N16": 0.66}}, {"eV": 2.68, "spin": "down", "filling": 0.0, "share_on_the_near_atoms": 0.83, "largest_shares": {"N18": 0.69}}], "included_correction_for_periodic_images_eV": 0.11, "near_atoms_angstrom": {"N39": [-0.01, -0.67, 2.06], "N4": [1.86, -0.61, -1.02], "N18": [0.01, 2.23, 0.08], "N16": [-2.01, -0.87, -1.0], "Ga3": [1.59, -2.47, -0.9], "Ga13": [-1.64, 2.46, -0.91], "Ga1": [1.68, 2.53, -0.87], "Ga21": [3.16, 0.03, 0.16], "Ga37": [0.01, -2.54, 1.93], "Ga29": [-3.2, -0.02, 0.26], "O248": [-1.67, 1.38, -2.38], "N20": [0.03, -3.24, 0.1], "Ga33": [0.0, 2.57, 1.98], "Ga49": [1.54, -0.01, 2.86], "Ga15": [-1.57, -2.74, -0.83], "Ga61": [-1.54, -0.03, 2.9], "Si186": [2.12, 0.12, -2.55], "Si175": [-2.11, -0.14, -2.6]}}, "change of HSE06's formation energy in a cell of twice the area, eV": 0.0, "higher_forms_without_the_electronic_search": {"r²SCAN": [{"eV_higher": 0.62, "net_spin_moment_mu_B": 0}, {"eV_higher": 1.83, "net_spin_moment_mu_B": 0, "new_bonds_angstrom": {"N18–N35": 1.68, "Ga33–N39": 2.16}, "broken_bonds_angstrom": {"Ga33–N35": 2.75}}, {"eV_higher": 2.4, "net_spin_moment_mu_B": 0, "new_bonds_angstrom": {"N18–N39": 1.77}, "broken_bonds_angstrom": {"Ga37–N39": 2.91}}]}}, {"charge": "−2", "formation_energy_eV": {"HSE06": 10.65, "HISS": 11.66, "r²SCAN": 9.37}, "in_HSE06": {"net_spin_moment_mu_B": 1, "atoms": [{"atom": "N18", "bonds_angstrom": {"Ga33": 1.926, "Ga1": 1.938, "Ga13": 1.944}, "bond_angles_degrees": [117.0, 117.6, 119.1], "iao_charge": -0.59, "iao_charge_in_the_clean_stack": -0.88}, {"atom": "N39", "bonds_angstrom": {"Ga61": 1.847, "Ga49": 1.849, "Ga37": 1.872}, "bond_angles_degrees": [112.8, 113.6, 113.7], "iao_charge": -0.91, "iao_charge_in_the_clean_stack": -0.85}, {"atom": "N4", "bonds_angstrom": {"Si186": 1.712, "Ga21": 1.858, "Ga3": 1.884}, "bond_angles_degrees": [108.8, 114.2, 119.9], "iao_charge": -1.02, "iao_charge_in_the_clean_stack": -0.93}, {"atom": "N16", "bonds_angstrom": {"Si175": 1.691, "Ga15": 1.851, "Ga29": 1.858}, "bond_angles_degrees": [109.5, 117.4, 117.8], "iao_charge": -1.02, "iao_charge_in_the_clean_stack": -0.92}], "distances_across_the_defect_angstrom": {"N18–N39": 3.54, "N18–N4": 3.56, "N39–N16": 3.61, "N39–N4": 3.64, "N18–N16": 3.72, "N4–N16": 3.78}, "largest_move_of_a_host_atom_angstrom": {"within 5 Å": 0.27, "beyond": 0.1}, "hirshfeld_spins": {"N18": 0.78}, "hyperfine_couplings_MHz": [{"atom": "Ga33", "isotope": "Ga-69", "isotropic": -115.4, "principal_values": [-117.7, -115.9, -112.7]}, {"atom": "N18", "isotope": "N-14", "isotropic": 36.6, "principal_values": [-3.7, -3.6, 117.1]}, {"atom": "Ga13", "isotope": "Ga-69", "isotropic": -103.5, "principal_values": [-106.8, -103.8, -100.0]}, {"atom": "Ga1", "isotope": "Ga-69", "isotropic": -101.6, "principal_values": [-104.6, -102.4, -97.9]}], "localised_orbitals": [{"eV": 1.37, "spin": "up", "filling": 1.0, "share_on_the_near_atoms": 0.77, "largest_shares": {"N39": 0.34, "N4": 0.21, "N16": 0.12}}, {"eV": 1.42, "spin": "down", "filling": 1.0, "share_on_the_near_atoms": 0.77, "largest_shares": {"N16": 0.24, "N39": 0.23, "N4": 0.19}}, {"eV": 1.44, "spin": "up", "filling": 1.0, "share_on_the_near_atoms": 0.75, "largest_shares": {"N16": 0.3, "N4": 0.21, "N39": 0.13}}, {"eV": 1.49, "spin": "down", "filling": 1.0, "share_on_the_near_atoms": 0.76, "largest_shares": {"N4": 0.23, "N39": 0.23, "N16": 0.19}}, {"eV": 3.22, "spin": "down", "filling": 0.0, "share_on_the_near_atoms": 0.82, "largest_shares": {"N18": 0.71}}], "included_correction_for_periodic_images_eV": 0.47, "near_atoms_angstrom": {"N39": [0.0, -0.69, 2.11], "N18": [0.0, 2.22, 0.07], "N4": [1.88, -0.61, -1.01], "N16": [-1.9, -0.82, -0.96], "Ga3": [1.56, -2.47, -0.89], "Ga13": [-1.65, 2.42, -0.93], "Ga1": [1.67, 2.52, -0.87], "Ga29": [-3.14, -0.07, 0.2], "Ga21": [3.17, 0.02, 0.16], "Ga37": [0.0, -2.55, 1.92], "Ga15": [-1.59, -2.64, -0.85], "Ga33": [-0.01, 2.56, 1.97], "N20": [0.02, -3.24, 0.1], "Ga49": [1.55, -0.02, 2.87], "Si175": [-2.1, -0.16, -2.5], "Ga61": [-1.55, -0.05, 2.89], "Si186": [2.12, 0.11, -2.55], "O248": [-1.75, 1.42, -2.44]}}, "change of HSE06's formation energy in a cell of twice the area, eV": -0.06}, {"charge": "−3", "formation_energy_eV": {"HSE06": 13.31, "HISS": 14.85, "r²SCAN": 11.51}, "in_HSE06": {"net_spin_moment_mu_B": 0, "atoms": [{"atom": "N18", "bonds_angstrom": {"Ga33": 1.836, "Ga13": 1.846, "Ga1": 1.85}, "bond_angles_degrees": [116.9, 117.3, 119.4], "iao_charge": -0.96, "iao_charge_in_the_clean_stack": -0.88}, {"atom": "N39", "bonds_angstrom": {"Ga61": 1.839, "Ga49": 1.84, "Ga37": 1.863}, "bond_angles_degrees": [113.8, 115.2, 116.0], "iao_charge": -0.92, "iao_charge_in_the_clean_stack": -0.85}, {"atom": "N4", "bonds_angstrom": {"Si186": 1.707, "Ga21": 1.855, "Ga3": 1.877}, "bond_angles_degrees": [108.2, 115.8, 122.0], "iao_charge": -1.02, "iao_charge_in_the_clean_stack": -0.93}, {"atom": "N16", "bonds_angstrom": {"Si175": 1.688, "Ga15": 1.85, "Ga29": 1.856}, "bond_angles_degrees": [108.8, 118.8, 118.9], "iao_charge": -1.02, "iao_charge_in_the_clean_stack": -0.92}], "distances_across_the_defect_angstrom": {"N18–N39": 3.6, "N18–N4": 3.61, "N39–N16": 3.66, "N39–N4": 3.71, "N18–N16": 3.74, "N4–N16": 3.81}, "largest_move_of_a_host_atom_angstrom": {"within 5 Å": 0.29, "beyond": 0.12}, "localised_orbitals": [{"eV": 1.49, "spin": "both", "filling": 1.0, "share_on_the_near_atoms": 0.69, "largest_shares": {"N39": 0.18, "N4": 0.17, "N16": 0.16, "N18": 0.09}}, {"eV": 1.92, "spin": "both", "filling": 1.0, "share_on_the_near_atoms": 0.78, "largest_shares": {"N16": 0.28, "N39": 0.24, "N4": 0.13}}, {"eV": 2.01, "spin": "both", "filling": 1.0, "share_on_the_near_atoms": 0.76, "largest_shares": {"N4": 0.3, "N16": 0.19, "N39": 0.16}}, {"eV": 2.25, "spin": "both", "filling": 1.0, "share_on_the_near_atoms": 0.79, "largest_shares": {"N18": 0.58}}], "included_correction_for_periodic_images_eV": 1.06, "near_atoms_angstrom": {"N18": [0.0, 2.2, 0.08], "N4": [1.9, -0.66, -1.03], "N39": [0.01, -0.74, 2.16], "N16": [-1.91, -0.84, -0.97], "Ga13": [-1.56, 2.38, -0.88], "Ga1": [1.59, 2.49, -0.83], "Ga3": [1.56, -2.5, -0.88], "Ga29": [-3.13, -0.07, 0.2], "Ga21": [3.15, 0.02, 0.16], "Ga33": [0.0, 2.55, 1.89], "Ga15": [-1.58, -2.66, -0.84], "Ga37": [0.01, -2.58, 1.92], "Ga49": [1.54, -0.01, 2.86], "Ga61": [-1.54, -0.04, 2.88], "Si175": [-2.11, -0.15, -2.49], "N20": [0.02, -3.28, 0.1], "Si186": [2.13, 0.1, -2.54], "O248": [-1.79, 1.43, -2.43]}}, "change of HSE06's formation energy in a cell of twice the area, eV": -0.25, "higher_forms_without_the_electronic_search": {"r²SCAN": [{"eV_higher": 1.27, "net_spin_moment_mu_B": 0, "new_bonds_angstrom": {"N4–Ga13": 2.15, "Ga13–N16": 2.0}, "broken_bonds_angstrom": {"Ga13–N14": 4.42, "Ga13–N30": 3.43}}]}}], "to_add_to_HSE06's_formation_energies_eV": {"with Ga from GaN that is in equilibrium with the element N": -1.12}, "charges_tried_and_not_held": {"r²SCAN": {"+4": "the charge or a change of bonds went elsewhere in the stack"}}, "agreement_of_the_functionals": {"formation_energies_of_one_sign": "8 of 8"}, "run_times": ["r²SCAN relaxation in our DFT code, 50 runs (268 to 269 atoms): 61 to 2,760 s each on 16 vCPUs (AMD EPYC, AMD EPYC 9755, Intel Xeon, Intel Xeon 6975P-C).", "search of the defect's forms with the learned potential PET-MAD, 2 runs (268 atoms): 332 to 412 s each on 16 vCPUs (AMD EPYC).", "r²SCAN single point with a search for lower states in our DFT code, 8 runs (268 to 269 atoms): 144 to 1,072 s each on 16 vCPUs (AMD EPYC, AMD EPYC 9755, Intel Xeon, Intel Xeon 6975P-C, Intel Xeon Platinum 8488C).", "r²SCAN rough single points on the proposed forms in our DFT code, 4 runs (268 atoms): 211 to 288 s each on 16 vCPUs (AMD EPYC 9755).", "relaxations with a learned potential, and not DFT, 14 runs (268 atoms): 6 to 18 s each on one shared H100.", "r²SCAN relaxation in our DFT code, 6 runs (268 atoms): 11 to 19 s each on one H100.", "HSE06 relaxation in our DFT code (269 atoms): 459 s on 16 vCPUs (AMD EPYC).", "HSE06 single point with a search for lower states in our DFT code (269 atoms): 43 s on one H200.", "HSE06 relaxation in our DFT code, 21 runs (268 to 537 atoms): 17 to 149 s each on one H100.", "HSE06 single point with a search for lower states in our DFT code, 21 runs (268 atoms): 43 to 341 s each on one H100.", "HISS single point with a search for lower states in our DFT code, 8 runs (268 atoms): 59 to 117 s each on one H100.", "HISS single point with a search for lower states in our DFT code (269 atoms): 66 s on one H200.", "TASK single point with a search for lower states in our DFT code, 8 runs (268 atoms): 13 to 30 s each on one H100.", "TASK single point with a search for lower states in our DFT code (269 atoms): 142 s on 16 vCPUs (AMD EPYC).", "HSE06 relaxation in our DFT code (538 atoms): 42 s on one H200."]}